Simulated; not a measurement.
{"formula": "PdPt", "space_group": "P4/mmm", "property": "magnetic ground state among collinear orders", "method": {"name": "r²SCAN", "program": "dft", "known_error": "On metals with no moment on V to Ni or in an f shell in our tests, it told rightly whether a magnet has a net moment or is an antiferromagnet in 4 of 7, gave moments to 7 of 18 that have no magnetic order, and made weak magnets' moments several times too large. Its competing phases and elements may have used any of our builds. Put on one zero, their energies agreed within 0.13 meV per atom in nine of ten, but about one magnetic run in fifty ended in another state."}, "notes": ["The moments are spins alone, and a site's is that within a sphere whose radius is about 0.4 of its atom's shortest bond.", "The values with spin–orbit coupling rest on a further run, with no atom moved and the spins started along c. All the others leave it out."], "caution": "Some of these results are doubtful; see the notes after them.", "structure": {"cell": {"a": 2.769, "c": 3.933}, "sites": [["Pd", "1a", 0, 0, 0], ["Pt", "1d", 0.5, 0.5, 0.5]], "relaxed_in": "r²SCAN", "starting_structure": "a calculated one from the Alexandria database"}, "values": {"magnetic_order": "ferromagnetic", "kind_of_order_is_decided_in_this_method": false, "net_moment_μB_per_formula_unit": 0.53, "magnetisation_T": 0.2, "site_moments_μB": {"Pd": 0.27, "Pt": 0.28}, "spin_polarisation_at_fermi_level_percent": -18, "with_spin_orbit": {"sizes_of_spin_moments_μB": {"Pd": 0.0, "Pt": 0.0}, "net_spin_moment_μB_per_formula_unit": 0.0}, "without_it_on_the_same_k_points": {"sizes_of_spin_moments_μB": {"Pd": 0.3, "Pt": 0.32}, "net_spin_moment_μB_per_formula_unit": 0.59}, "list_of_orders": [{"order": "parallel spins (0.1 μB on Pd and 0.2 μB on Pt)", "energy_meV_per_magnetic_atom": 0}, {"order": "no moments", "energy_meV_per_magnetic_atom": 1.2}]}, "ground_state": {"method": "r²SCAN", "program": "dft", "energy_above_hull_meV_per_atom": 8}, "notes_on_the_results": {"notes": ["By their coarse meshes of k-points, the list's energies can be several meV off.", "The polarisation is averaged over about 0.1 eV, and is negative since it favours the minority spin.", "The crystal lies 8 meV per atom above another structure of this formula, one from the Materials Project in space group R-3m.", "The magnetic order is undecided, since the lowest states are too close to rank with confidence. One of them has no moments, and the values are for another. DFT often gives a metal weak moments that the real one lacks, so this one's may not be real.", "This is the lowest state found from seven collinear starts. The list's distances and energies, per Pd or Pt atom, are from rougher runs with fewer k-points, on the structure relaxed from parallel spins. With the two compared states relaxed and with the full k-points, the best other state lies 1.1 meV per Pd or Pt atom higher.", "Its states at the Fermi level have no value with spin–orbit coupling, since the ground state and the further runs with it and without it don't all have the same net moment, which may or may not be the coupling's doing.", "The moments vanish in a run with spin–orbit coupling, so the magnetic order that is given may exist only without it."]}}